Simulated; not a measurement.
{"formula": "Ba2SiSe4", "space_group": "P2_1/m", "property": "point defect", "of": {"defect": "V on Si's site"}, "method": {"name": "r²SCAN+rVV10 supercell at one k-point, searched from several starting structures in PBEsol, corrected for its size, and set against HSE06's band edges", "program": "VASP 6.6.1, with our DFT code for the band edges and the permittivity, and pydefect 0.10.1 for the correction", "known_error": "Twenty-nine levels of Ti to Cu, nearly all in tetrahedral semiconductors, were 0.2 eV from measured ones on average, but both in gaps of over 3.5 eV were 0.8 too high; formation energies were 0.5 eV off for Schottky and Frenkel pairs, nearly all in halides, and a like calculation of neutral oxygen vacancies was 0.8 eV off."}, "notes": ["Charges from +1 to −3 were calculated, in a supercell of 56 atoms whose images lie 11.8 Å apart. There, at one mean-value k-point, away from Γ, VASP relaxed 26 defect structures with PBEsol, and then, with r²SCAN+rVV10, the best at each charge that the defect held. A relaxation stops, often at its first step in the second functional, once it is predicted to gain under 4 meV more in the first or 8 meV in the second, and that gain is counted. One that runs out of steps may have up to 50 meV left. The size correction (after Kumagai and Oba) uses a static permittivity of 10.3 to 18.2 by axis.", "The remaining notes are on the crystal's structure and ground state.", "The gap in r²SCAN+rVV10 is typically 20 to 30% too narrow, by our tests."], "caution": "Some of these results are doubtful; see the notes after them.", "structure": {"cell": {"a": 6.878, "b": 7.03, "c": 9.194, "beta": 109.24}, "sites": [["Ba", "2e", 0.2088, 0.25, 0.0415], ["Ba", "2e", 0.2956, 0.25, 0.5813], ["Si", "2e", 0.8007, 0.25, 0.2148], ["Se", "2e", 0.589, 0.25, 0.3595], ["Se", "2e", 0.6444, 0.25, 0.9534], ["Se", "4f", 0.0112, 0.5052, 0.277]], "relaxed_in": "r²SCAN+rVV10", "starting_structure": "a calculated one from the Materials Project"}, "values": {"host_band_gap_eV": 3.25, "stable_charges": [1, 0, -1, -2], "transition_levels": [{"charges": "+1/0", "above_valence_band_eV": 1.2, "below_conduction_band_eV": 2.05}, {"charges": "0/-1", "above_valence_band_eV": 1.71, "below_conduction_band_eV": 1.54}, {"charges": "-1/-2", "above_valence_band_eV": 2.98, "below_conduction_band_eV": 0.27}], "formation_energy_with_fermi_level_at_valence_band_top_eV": {"+1": -1.25, "0": -0.04, "-1": 1.66, "-2": 4.64, "-3": 8.46}, "formation_energy_with_fermi_level_in_mid_gap_eV": -0.04, "growth_for_these_energies": {"favours_the_defect": "most", "chemical_potentials_from_elements_at_0_K_eV": {"V": -2.37, "Si": -2.17}, "in_equilibrium_with": ["solid BaSe from the Materials Project", "solid BaVSe₃ from the Materials Project"]}, "unpaired_electrons": {"+1": 0, "0": 1, "-1": 2, "-2": 3}, "capture_of_a_carrier": {"charge_before": -1, "captures": "hole", "zero_phonon_line_eV": 1.71, "relaxation_energy_eV": 0.48, "mean_phonon_energy_meV": 23, "huang_rhys_factor": 20.9, "classical_barrier_to_nonradiative_capture_eV": 0.79, "emission_peak_if_radiative_eV": 1.23, "emission_width_at_300_K_eV": 0.38}}, "ground_state": {"method": "r²SCAN+rVV10", "program": "our DFT code", "energy_above_hull_meV_per_atom": 0, "magnetic_order": "none"}, "notes_on_the_results": {"notes": ["Aligned by the mean electrostatic potential, HSE06's valence-band top lies 0.31 eV below r²SCAN+rVV10's, and its conduction-band bottom 0.18 eV above r²SCAN+rVV10's, whose gap is 2.76 eV with the supercell's settings. Unless it is said below, a deep level stays put while those edges move, so its depth changes by that edge's shift.", "At a charge of +1, it has 4 Se at 2.26 to 2.29 Å, where Si had 4 Se at 2.26 to 2.29 Å. At a charge of 0, with one unpaired electron and 89% of the atoms' spin on one V, it has 4 Se at 2.33 Å, where Si had 4 Se at 2.26 to 2.29 Å. At a charge of −1, with two unpaired electrons and 95% of the atoms' spin on one V, it has 4 Se at 2.38 to 2.43 Å, where Si had 4 Se at 2.26 to 2.29 Å. At a charge of −2, with three unpaired electrons and 94% of the atoms' spin on one V, it has 4 Se at 2.46 to 2.52 Å, where Si had 4 Se at 2.26 to 2.29 Å.", "At a charge of −1 the defect can capture a hole from the valence-band top, which frees 1.71 eV. The atoms then move, by 3.3 amu^½ Å in mass-weighted distance, and give 0.48 eV to phonons, so the emission peaks at 1.23 eV. Of that relaxation, 0.20 eV is the correction for the cell's size, mostly for the ions' polarisation beyond it. The motion and its forces are only those within the cell. By the forces that set off that motion, the phonons' mean energy is 23 meV, and so the Huang–Rhys factor is 21. That makes the band 0.25 eV wide at half its height in the cold, and 0.38 eV at 300 K. The two states' parabolas cross 0.79 eV up, which is the classical barrier to capture without light. Any error in HSE06's gap passes into these energies. Stiff modes rule the phonons' mean energy, so the Huang–Rhys factor is a lower bound. This isn't the light of a transition within V's own d or f shells, which wasn't calculated. The hole is taken from its band's edge, though by this method it first traps itself in this crystal, by 0.23 eV, which would lower the zero-phonon line by as much. In our tests in GaN, this method's emission peaks were 0.15 to 0.9 eV too low.", "Where V has a partly filled d or f shell, its levels are less sure, since r²SCAN misplaces such a shell. That near the conduction-band bottom, and at so high a charge, (−1/−2) may not lie in the gap at all, given the error of the correction for the cell's size.", "With the Fermi level less than 1.25 eV above the valence-band top, or less than 1.59 eV below the conduction-band bottom, its energy is below zero, so it would form until it had pushed the Fermi level back. When neutral it costs about nothing, so it mixes freely with the host.", "At a charge of −3, where it isn't stable, the last carriers may be the band's own, which only so small a cell holds near the defect. By this method, the last electron at a charge of −2 is bound hardly more deeply, if at all, than one that traps itself in the perfect crystal, which gains 0.41 eV with its self-interaction avoided. So it may belong or pass to the host, and that charge may not be stable. Only the nearest neighbours are listed, so longer bonds may be left out. HSE06 often makes so wide a gap too narrow, by a few tenths of an eV or, in the widest, by over 2 eV, so levels may lie further from one edge or both than is given, and one just inside the true gap may be missed. The edges' error also passes into the formation energies of charged states, and of those with a shallow or localised carrier.", "The remaining notes are on the crystal's structure and ground state.", "Learned potentials relaxed some other structures of this formula and put them higher, and DFT didn't calculate them, so one may still be lower."]}, "run_times": {"this_property": ["Our DFT code, r²SCAN single point, 2 runs (14 atoms): 5 s (24 k-points) and 21 s (96 k-points) on 4 vCPUs.", "Our DFT code, r²SCAN single point with band energies, 4 runs (14 atoms): from 14 s (24 k-points, bands at 11 k-points) to 31 s (24 k-points, bands at 75 k-points) on 4 vCPUs, summing to 90 s.", "Our DFT code, HSE06 single point with band energies (14 atoms, 24 k-points, bands at 1 k-point): 2.8 min on 16 vCPUs (AMD EPYC).", "Our DFT code, r²SCAN DFPT Γ-point phonons, permittivity and Born charges with their ground state (14 atoms, 36 k-points, 96-point k-mesh for the density and further k-points of its own for the field's response): 2.9 min on 16 vCPUs (AMD EPYC).", "pydefect, finite-size charge corrections, 27 runs: 2 to 3 s each on 4 vCPUs (AMD EPYC), summing to 59 s.", "Its runs, timed or not, include those on the perfect crystal, and any on an element, but not those behind its hull of competing phases."]}}